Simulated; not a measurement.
{"title": "Dissociative adsorption, on bare TiN(100): SiMe₂(NMe₂)₂ dissociates at its bond to NMe₂", "sort": "dissociative adsorption", "process": "Steps of this sort occur in an inhibitor's adsorption for area-selective deposition. These molecules and this surface are one of many combinations that were calculated for comparison, and need not be a working process.", "equation": "SiMe₂(NMe₂)₂ → SiMe₂(NMe₂)* + NMe₂*", "notation": "A star marks what is bound to the surface. Me is methyl and NMe₂ is dimethylamido.", "surface": "bare TiN(100)", "molecules": ["SiMe₂(NMe₂)₂, bis(dimethylamino)dimethylsilane"], "series": [{"series": "on several surfaces: SiMe₂(NMe₂)₂ dissociates at its bond to NMe₂", "what_changes": "the surface", "here": "bare TiN(100)"}, {"series": "on bare TiN(100): a precursor of Si dissociates at its bond to NMe₂", "what_changes": "the rest of the precursor", "here": "SiMe₂(NMe₂)₂"}], "method": {"slab": "The slab was cut from the bulk crystal, with 4 atomic layers. The lowest 2 are held at the bulk's places. The cell has r²SCAN+rVV10's own lattice constants. For this record DFT relaxed all but the 52 held atoms of the slab's 104 (Ti₅₂N₅₂), in a periodic cell of 10.77 by 10.77 Å at 90° (1.16 nm²) that is 25 Å high.", "dft": "Plane-wave PAW DFT in our DFT code, with a cutoff of 510 eV (around which the plane waves fade out), a 3×3 mesh of k-points centred on Γ, Gaussian smearing of 0.2 eV and a dipole correction. Each gas is one molecule in a box, at the same cutoff. Structures were converged on r²SCAN+rVV10's own forces, to 0.03 eV/Å unless a doubt says otherwise, by our optimiser, in which a learned potential only chooses the next point. Each energy is then a single point with a search for lower electronic states, magnetic ones included. The values in rev-vdW-DF2 and RPBE are such single points on r²SCAN+rVV10's structures, and not those methods' own minima or saddles. RPBE has no dispersion term, so can put a state that dispersion binds, as it does a large adsorbed molecule, far too high.", "search": "Paths were searched with the potential PET-MAD (PET-MAD-S 1.6, learned from r²SCAN without spin), with D3(BJ) added. From 8 choices of reacting atoms it relaxed 283 poses with the bonds half made, tried to climb from 34 of them to saddles, and drove the bonds from 20 other starts, and found 21 paths, repeats included. The choices were of these sorts: with the molecule's Si brought to an N atom bonded to five Ti, and its N to a Ti atom bonded to five N; over one Ti atom; with the molecule's Si brought to a Ti atom bonded to five N, and its N to a Ti atom bonded to five N; with only the ligand brought to a Ti atom bonded to five N. A second learned potential made 192 further searches for saddles and relaxed 200 poses of the adsorbed gas. The path that is given began as the second potential's proposal. 6 of the lowest paths were then tried in DFT. The record gives one that runs downhill from the gas if there is one, and otherwise the lowest, preferring those without side reactions. Each saddle has a negative curvature in DFT, and was followed down on both sides. A lower path, or another reaction altogether, may exist. Any barrier between the gas and the path's start wasn't searched for in DFT.", "zero_point_terms": "They are harmonic, from the vibrations of 17 atoms at and around the reacting bonds, with all the others held. Each is for r²SCAN+rVV10's own states, and needn't suit a method whose value is between others. None is given for a value whose free molecule isn't wholly among those atoms.", "warnings": "The optimiser's points go through the program's interface for dynamics, which can warn of a trajectory's energy whenever the search jumps to an unrelated structure. A real change of electronic state at a given structure shows against its single point, and is then listed as a doubt."}, "known_errors": ["This sort of step missed our check against measurements. Against 10 barriers from the gas to the dissociation of H₂, CH₄ and NH₃ on elemental metals, derived from experiments, r²SCAN+rVV10 was off by 0.34 eV on average (55% of their mean size), and too low in 9. Of 24 differences over 0.3 eV between those cases, r²SCAN+rVV10 had the right sign in 24, and was off by 0.26 eV (35%) on average. Most of the references are for a rigid face, where ours relaxes. That of H₂ on Ru is on the way in from the gas, where ours is a later saddle. No precursor was checked.", "In 97 random steps of this kind, searched with one potential, a second search with twice the tries found a path more than 0.1 eV lower, or one with no barrier, in 16, where barriers averaged 0.9 eV. Three slower ones hadn't ended, and neither search can find a mechanism that wasn't among its routes.", "On our structures, mostly of non-metals, VASP's single points repeated 133 of r²SCAN+rVV10's barriers to 0.008 eV on average (1% of their mean size), and 159 reaction energies to 0.012 eV (1%). A finer k-mesh moved such values by under 0.01 eV on average (under 1%), and by 0.17 eV at most.", "Reactions weren't tested so.", "Energies are electronic ones, extrapolated to no smearing, with no zero-point, thermal or entropy terms and no spin–orbit coupling. They hold for this slab and coverage, and the slab's size wasn't varied for this case."], "doubts": ["Some of these results are doubtful; see the notes after them."], "reacting_bonds": {"site_and_mechanism": "with the molecule's Si brought to an N atom bonded to five Ti, and its N to a Ti atom bonded to five N", "bonds_to_break": ["Si105–N115"], "pairs_that_the_search_drew_together": ["Si105–N100", "N115–Ti90"]}, "outcome": "One saddle was found on the path.", "values": [{"quantity": "barrier", "definition": "The energy of the saddle less that of the adsorbed complex. The path itself starts 0.40 eV above the latter, and no barrier between those two was calculated.", "eV": {"r²SCAN+rVV10": 0.41, "rev-vdW-DF2": 0.45, "RPBE": 0.74}, "agreement": "The slab's 2 methods with dispersion span 0.04 eV, or 10% of r²SCAN+rVV10's value.", "zero_point_term_to_add_eV": {"r²SCAN+rVV10": -0.04}}, {"quantity": "saddle's energy from the gas", "definition": "The energy of the saddle less that of the reactants apart. It's negative where the saddle lies below the gas's level.", "eV": {"rev-vdW-DF2": -0.72, "RPBE": 1.64}}, {"quantity": "reverse barrier", "definition": "The energy of the saddle less that of the path's end.", "eV": {"r²SCAN+rVV10": 0.24, "rev-vdW-DF2": 0.18, "RPBE": 0.15}, "agreement": "The slab's 2 methods with dispersion span 0.06 eV, or 25% of r²SCAN+rVV10's value.", "zero_point_term_to_add_eV": {"r²SCAN+rVV10": -0.02}}, {"quantity": "largest rise", "definition": "Each method's own largest rise from one state to a later one, between the reactants and the products, among the states that it calculated. In r²SCAN+rVV10 it's from the adsorbed complex to the saddle.", "eV": {"r²SCAN+rVV10": 0.41, "rev-vdW-DF2": 0.45, "RPBE": 1.64}, "agreement": "The slab's 2 methods with dispersion span 0.04 eV, or 10% of r²SCAN+rVV10's value.", "zero_point_term_to_add_eV": {"r²SCAN+rVV10": -0.04}}, {"quantity": "adsorption energy", "definition": "The energy of the adsorbed complex less that of the reactants apart. It's negative where the gas binds, before it reacts. Only places near the reacting sites were searched.", "eV": {"r²SCAN+rVV10": -1.43, "rev-vdW-DF2": -1.17, "RPBE": 0.9}, "agreement": "The slab's 2 methods with dispersion agree on the sign, and span 0.26 eV, or 18% of r²SCAN+rVV10's value. RPBE, without dispersion, has the opposite sign to r²SCAN+rVV10."}, {"quantity": "reaction energy", "definition": "The energy of the path's end less that of the reactants apart. It's negative where the step releases energy. The product is the minimum in which this path ends, and may not be the lowest.", "eV": {"r²SCAN+rVV10": -1.26, "rev-vdW-DF2": -0.9, "RPBE": 1.49}, "agreement": "The slab's 2 methods with dispersion agree on the sign, and span 0.36 eV, or 29% of r²SCAN+rVV10's value. RPBE, without dispersion, has the opposite sign to r²SCAN+rVV10."}, {"quantity": "reaction energy to the lowest product found", "definition": "The same equation's energy, to the lowest product found, which DFT relaxed from a like state that this or another case had reached on the same face. This case's series take this value. In it Si105 is bonded to N102, N115, C110 and C106; N124 is bonded to C125, C123 and Ti91.", "eV": {"r²SCAN+rVV10": -1.52, "rev-vdW-DF2": -1.19, "RPBE": 0.97}, "agreement": "The slab's 2 methods with dispersion agree on the sign, and span 0.33 eV, or 22% of r²SCAN+rVV10's value. RPBE, without dispersion, has the opposite sign to r²SCAN+rVV10."}], "notes": ["No rate is given, since the barrier or the vibrations that were calculated don't support one.", "rev-vdW-DF2's values are less sure, since the program warned of the adsorbed complex (density in vacuum).", "RPBE's values are less sure, since the program warned of the adsorbed complex (density in vacuum)."], "states": {"about": "All of these are r²SCAN+rVV10's, unless a key names another method. An atom's number is its place in the cell, and a bonded neighbour is any atom within about 1.3 times the sum of the covalent radii, which at a saddle can be a mere contact. Energies count from the surface before the step, with any arriving gas far away. An imaginary wavenumber is from DFT's curvature along a direction that the optimiser's model gave, so its size is a lower limit. Where a molecule has no bound empty level, its LUMO is a state of its box. A d band's centre is taken from 10 eV below the Fermi level to 5 eV above. The dipole is the whole cell's, and is positive where its positive end is on top.", "in_order": [{"state": "the surface before the step", "is": "a minimum", "bonded_neighbours_Å": {"Ti90": "N77 2.00, N99 2.12, N100 2.12, N98 2.12, N103 2.12", "N100": "Ti87 2.12, Ti88 2.12, Ti91 2.12, Ti90 2.12, Ti65 2.16"}, "bader_charges_e": {"Ti90": 1.84, "N100": -1.78}, "work_function_eV": 2.79, "d_band_centres_from_the_fermi_level_eV": {"Ti90": 0.6}, "dipole_e_Å": -0.14}, {"state": "the arriving gas", "is": "a molecule of SiC₆H₁₈N₂", "lengths_Å": {"Si105–N115": 1.72}, "bonded_neighbours_Å": {"Si105": "N115 1.72, N124 1.72, C106 1.87, C110 1.87", "N115": "C116 1.45, C114 1.45, Si105 1.72"}, "bader_charges_e": {"Si105": 3.08, "N115": -1.53}, "homo_lumo_gap_eV": {"r²SCAN+rVV10": 4.71}}, {"state": "the adsorbed complex", "is": "a minimum off the path, the lowest that was found with the gas whole, which may lie at another site", "energy_eV": -1.43, "lengths_Å": {"Si105–N115": 1.79, "N115–Ti91": 2.5, "N124–Ti82": 2.5}, "bonded_neighbours_Å": {"Ti82": "N69 2.08, N104 2.12, N103 2.12, N95 2.13, N94 2.13, N124 2.50", "Ti91": "N78 2.08, N104 2.12, N103 2.12, N100 2.12, N101 2.13, N115 2.50", "Si105": "N115 1.79, N124 1.79, C110 1.86, C106 1.88", "N115": "C116 1.48, C114 1.48, Si105 1.79, Ti91 2.50", "N124": "C123 1.48, C125 1.48, Si105 1.79, Ti82 2.50"}, "bader_charges_e": {"Ti82": 1.88, "Ti91": 1.88, "Si105": 3.04, "N115": -1.47, "N124": -1.47, "sum over the atoms from the gas": -0.07}, "work_function_eV": 1.83, "dipole_e_Å": 0.47, "other_bonds_since_the_reactants": "Ti82–N124 and Ti91–N115 formed"}, {"state": "the path's start", "is": "a minimum", "energy_eV": -1.03, "lengths_Å": {"Si105–N115": 2.08, "Si105–N100": 1.81, "N115–Ti90": 2.18}, "other_bonds_since_the_reactants": "Ti88–N124 formed, and Ti65–N100 parted"}, {"state": "the saddle", "is": "a saddle", "lengths_Å": {"Si105–N115": 2.31, "Si105–N100": 1.78, "N115–Ti90": 2.14}, "imaginary_wavenumber_per_cm": 81, "bonded_neighbours_Å": {"Ti90": "N98 2.04, N99 2.12, N103 2.13, N115 2.14, N77 2.15, N100 2.24", "N100": "Si105 1.78, Ti87 2.20, Ti90 2.24, Ti88 2.25, Ti91 2.33", "Si105": "N100 1.78, N124 1.99, N115 2.31, C110 1.89, C106 1.89", "N115": "C114 1.46, C116 1.46, Ti90 2.14, Si105 2.31"}, "bader_charges_e": {"Ti90": 1.94, "N100": -2.07, "Si105": 2.96, "N115": -1.22, "sum over the atoms from the gas": 0.07}, "work_function_eV": 2.66, "dipole_e_Å": -0.07, "other_bonds_since_the_reactants": "Ti88–N124 formed, and Ti65–N100 parted"}, {"state": "the path's end", "is": "a minimum", "energy_eV": -1.26, "lengths_Å": {"Si105–N115": 3.12, "Si105–N100": 1.74, "N115–Ti90": 2.06}, "bonded_neighbours_Å": {"Ti90": "N98 2.03, N115 2.06, N99 2.12, N103 2.13, N77 2.23, N100 2.30", "N100": "Si105 1.74, Ti87 2.26, Ti88 2.27, Ti91 2.27, Ti90 2.30, Ti65 2.62", "Si105": "N100 1.74, N124 1.82, C110 1.88, C106 1.88", "N115": "C116 1.44, C114 1.44, Ti90 2.06"}, "bader_charges_e": {"Ti90": 1.96, "N100": -2.13, "Si105": 3.03, "N115": -1.15, "sum over the atoms from the gas": 0.14}, "work_function_eV": 2.45, "dipole_e_Å": 0.06, "other_bonds_since_the_reactants": "Ti88–N124 formed, and Ti65–N100 parted"}]}, "structures": {"about": "Positions in Å of the reacting groups and the atoms that hold them, with the vacuum along +z. The slab is periodic in its plane, so two bonded atoms may be printed a cell apart. The minima and saddles are r²SCAN+rVV10's.", "the path's start": "Ti65 5.39 5.39 10.17; N77 5.79 3.33 10.26; Ti87 3.25 4.96 12.25; Ti88 4.97 7.53 12.39; Ti90 5.81 3.24 12.39; Ti91 7.53 5.81 12.29; N98 6.22 1.23 12.39; N99 3.71 2.89 12.33; N100 5.32 5.37 12.86; N103 7.88 3.73 12.36; Si105 5.62 5.42 14.65; C106 7.44 5.79 15.05; H107 7.44 6.26 16.03; H108 8.07 4.91 15.12; H109 7.97 6.52 14.42; C110 4.77 5.25 16.35; H111 5.26 4.45 16.91; H112 3.70 5.04 16.34; H113 4.92 6.18 16.91; C114 6.93 2.71 15.21; N115 5.78 3.35 14.57; C116 4.61 2.66 15.12; H117 6.85 1.62 15.13; H118 7.87 3.02 14.74; H119 6.99 2.96 16.29; H120 4.57 1.62 14.76; H121 3.68 3.15 14.82; H122 4.64 2.60 16.21; C123 5.91 8.38 15.21; N124 5.03 7.40 14.58; C125 3.70 7.64 15.13; H126 5.51 9.40 15.06; H127 6.91 8.35 14.80; H128 5.97 8.22 16.30; H129 2.99 6.87 14.84; H130 3.31 8.61 14.78; H131 3.72 7.70 16.23", "the saddle": "Ti65 5.39 5.38 10.16; N77 5.79 3.33 10.26; Ti87 3.25 4.96 12.26; Ti88 4.97 7.54 12.37; Ti90 5.81 3.23 12.41; Ti91 7.53 5.81 12.28; N98 6.22 1.23 12.37; N99 3.71 2.89 12.34; N100 5.32 5.37 12.87; N103 7.88 3.73 12.36; Si105 5.57 5.51 14.63; C106 7.38 5.77 15.12; H107 7.36 6.29 16.08; H108 7.93 4.84 15.26; H109 7.99 6.42 14.48; C110 4.59 5.17 16.21; H111 5.06 4.36 16.76; H112 3.54 4.91 16.08; H113 4.63 6.06 16.84; C114 6.99 2.62 15.16; N115 5.81 3.22 14.55; C116 4.67 2.48 15.09; H117 6.98 1.52 15.04; H118 7.91 3.00 14.71; H119 7.03 2.82 16.25; H120 4.66 1.44 14.72; H121 3.72 2.94 14.82; H122 4.72 2.40 16.19; C123 5.94 8.40 15.21; N124 5.03 7.42 14.59; C125 3.70 7.72 15.14; H126 5.56 9.42 15.03; H127 6.94 8.32 14.79; H128 5.99 8.26 16.30; H129 2.97 6.96 14.85; H130 3.35 8.69 14.77; H131 3.73 7.79 16.23", "the path's end": "Ti65 5.39 5.38 10.19; N77 5.80 3.33 10.29; Ti87 3.23 4.95 12.26; Ti88 4.95 7.59 12.31; Ti90 5.82 3.18 12.51; Ti91 7.54 5.80 12.27; N98 6.23 1.20 12.30; N99 3.72 2.90 12.37; N100 5.37 5.41 12.81; N103 7.88 3.72 12.38; Si105 5.34 5.80 14.51; C106 7.01 5.64 15.35; H107 7.00 6.19 16.29; H108 7.23 4.60 15.56; H109 7.86 6.05 14.78; C110 3.97 5.02 15.52; H111 4.30 4.07 15.92; H112 3.04 4.83 14.96; H113 3.70 5.67 16.35; C114 7.13 2.22 15.04; N115 5.88 2.72 14.52; C116 4.83 1.88 15.02; H117 7.34 1.17 14.70; H118 7.98 2.84 14.72; H119 7.14 2.17 16.14; H120 4.90 0.84 14.60; H121 3.85 2.27 14.78; H122 4.89 1.73 16.11; C123 6.00 8.47 15.17; N124 4.98 7.58 14.61; C125 3.69 8.00 15.17; H126 5.77 9.51 14.90; H127 6.99 8.22 14.80; H128 6.01 8.42 16.27; H129 2.88 7.37 14.81; H130 3.48 9.04 14.86; H131 3.70 7.98 16.26"}, "notes_on_the_results": {"doubts": ["In the saddle the molecule comes within 3.0 Å of its periodic image, so the values are those of a crowded layer.", "The program warned of the electronic state or energy of the adsorbed complex (density in vacuum)."]}, "run_times": ["search for the step's paths with the learned potential PET-MAD and D3(BJ) (131 atoms): 6,279 s on 16 vCPUs (AMD EPYC).", "first guesses at the step's saddles with the learned potential PET-MAD and D3(BJ) (131 atoms): 598 s on 16 vCPUs (AMD EPYC).", "searches for saddles and their ends with a learned potential, and not DFT, 3 runs (131 atoms): 38 to 299 s each on one shared H100.", "turning groups about their bonds, with no energies: 3 s on 4 vCPUs (AMD EPYC).", "relaxations with a learned potential, and not DFT, 2 runs (131 atoms): 48 to 76 s each on one shared H100.", "checks of the proposed structures with the learned potential PET-MAD and D3(BJ), 2 runs (131 atoms): 15 to 169 s each on 8 vCPUs (AMD EPYC, Intel Xeon).", "r²SCAN+rVV10 relaxation in our DFT code, with the learned potential PET-MAD choosing the steps, 10 runs (104 to 131 atoms): 171 to 459 s each on 16 vCPUs (AMD EPYC, Intel Xeon 6975P-C).", "r²SCAN+rVV10 single point in our DFT code, with a search for lower electronic states, 13 runs (104 to 131 atoms): 601 to 1,353 s each on 16 vCPUs (AMD EPYC, Intel Xeon, Intel Xeon 6975P-C).", "r²SCAN+rVV10 relaxation of a molecule in our DFT code, with the learned potential PET-MAD choosing the steps (27 atoms): 36 s on 8 vCPUs (AMD EPYC).", "r²SCAN+rVV10 single point of a molecule in our DFT code, with a search for lower electronic states (27 atoms): 38 s on 8 vCPUs (AMD EPYC).", "r²SCAN+rVV10 search for saddles and their ends in our DFT code, with the learned potential PET-MAD choosing the steps (131 atoms): 4,195 s on 16 vCPUs (AMD EPYC).", "search for the lowest product with the learned potential PET-MAD and D3(BJ) (131 atoms): 506 s on 16 vCPUs (AMD EPYC).", "rev-vdW-DF2 single point in our DFT code, with a search for lower electronic states, 2 runs (104 to 131 atoms): 604 to 722 s each on 16 vCPUs (AMD EPYC, AMD EPYC 9755).", "RPBE single point in our DFT code, with a search for lower electronic states, 2 runs (104 to 131 atoms): 472 to 836 s each on 16 vCPUs (AMD EPYC, AMD EPYC 9755).", "rev-vdW-DF2 single point of a molecule in our DFT code, with a search for lower electronic states (27 atoms): 33 s on 8 vCPUs (AMD EPYC).", "RPBE single point of a molecule in our DFT code, with a search for lower electronic states (27 atoms): 23 s on 8 vCPUs (AMD EPYC).", "rev-vdW-DF2 single points on 3 structures in our DFT code, with a search for lower electronic states (131 atoms): 1,618 s on 16 vCPUs (AMD EPYC).", "RPBE single points on 3 structures in our DFT code, with a search for lower electronic states (131 atoms): 1,584 s on 16 vCPUs (AMD EPYC).", "r²SCAN+rVV10 force constants by finite differences in our DFT code, 4 runs (104 to 131 atoms): 2,301 to 6,689 s each on 16 vCPUs (AMD EPYC, Intel Xeon).", "r²SCAN+rVV10 force constants by finite differences in our DFT code (27 atoms): 641 s on 8 vCPUs (Intel Xeon)."]}